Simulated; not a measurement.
{"subject": "a clean grain boundary", "material": "HfO2 (monoclinic)", "boundary": "(-311) twin boundary", "method": "Plane-wave PAW DFT in our DFT code, at 0 K, without vibrations or spin–orbit coupling. The cell is a periodic bicrystal of 240 atoms, with two equivalent boundaries about 16 Å apart. r²SCAN relaxed its atoms (to 0.01 eV/Å, from a shaken start in place of the program's test for saddles) and its third vector, with the other two held at r²SCAN's bulk lattice. The boundary's energy is the bicrystal's excess over the perfect crystal, on the same k-points in the plane. The work of separation is the energy to part one boundary into two faces in the same repeat, so it has no plastic work and no larger reconstruction. The faces are as the cut leaves them, and may keep part of the boundary. r²SCAN relaxed the faces on a coarser mesh, and their energy is on the bicrystal's. The values in HSE06 and PBEsol are single points on r²SCAN's structures, scaled evenly to each method's own bulk volume. The bicrystal's mesh has 5 k-points (4 in HSE06), a Gaussian smearing of 0.01 eV is extrapolated to none, and the smooth cutoff's middle is 540 eV in r²SCAN, 510 eV in HSE06 and 510 eV in PBEsol. The search for lower electronic states was on for these energies.", "search": "Potentials only proposed the structures. 3,810 trials, many with annealing, varied the grains' slide and the boundary's number of atoms, in one coincidence cell alone, at the crystal's own composition. Most ran on the learned potential NEP89, and the learned potential PET-MAD ranked the best. The first two searches, which were independent, ended on the same energy. r²SCAN relaxed 5 candidates, and this is the lowest that ended soundly, or the simplest within 0.003 J/m² plus 0.7% of it. The cut is the weakest that the potential found among 100 flat and wavy ones.", "lab_check": "Too few measurements could be compared to pass or fail our energies of oxides' boundaries. The mean error of r²SCAN was 0.83 J/m² for 2 loosely measured polycrystals, MgO and Al₂O₃ (45% of their size). Two or three ordered boundaries stood for each.", "our_tests": "These are of samples from all our crystals. Of 62 boundaries searched again, about three times as long and from other seeds, 4 fell by 3 to 5% in energy and no other by over 1%. In 30, grains 1.7 times as thick changed the energy by 1.3% on average (at most 6.5%), and the excess volume by 0.03 Å (10% of its mean). Relaxing 13 again, with no symmetry and the program's own tolerances and test for saddles, left 12 within 0.5%, while one grain of the other transformed. On six, VASP's r²SCAN was within 3% of our DFT code's in the work of separation, and in the energy within 4%, or 0.003 J/m² for a twin of 0.02.", "doubts": ["Its work of separation is an upper bound, as a larger repeat or a further search may find a weaker cut."], "geometry": {"relation": "The upper grain is the lower one turned by 180° about the boundary's normal.", "disorientation_deg": 144, "lower_grain's_directions": {"x": "[01-1]"}, "r²SCAN_lattice_constants_A": [5.113, 5.182, 5.295], "r²SCAN_beta_deg": 99.5, "space_group": "P2₁/c", "in_series": ["twins by 180° about the boundary's normal"]}, "boundary_energy_J_m2": {"r²SCAN": 1.173, "HSE06": 1.204, "PBEsol": 1.084}, "work_of_separation_J_m2": {"r²SCAN": 2.31, "HSE06": 2.03, "PBEsol": 2.16}, "agreement": "The methods agree on the sign of the boundary's energy, and span 10% of r²SCAN's value. The methods agree on the sign of the work of separation, and span 12% of r²SCAN's value.", "r²SCAN_plain_faces": {"about": "r²SCAN relaxed the perfect crystal's slab, 14 Å thick or more and in its smallest repeat, at the flat cut on this plane that the potential found weakest. Where the grains' planes differ, it's the mean of their two slabs. Those faces may be polar, and then lie far above the reconstructed ones that a real crystal would have. The work to those faces is the work of that cleaving less the boundary's energy.", "work_of_cleaving_the_perfect_crystal_J_m2": 3.84, "work_of_separation_to_those_faces_J_m2": 2.67}, "r²SCAN_form": {"about": "A bond joins unlike atoms within 2.81 Å, so any between like atoms go uncounted. An atom is disturbed if its nearest shells, of twelve or more atoms, lie, as a root mean square, over a tenth of the shortest bond from their places in either grain. A hole's radius is the distance from its middle to the nearest nucleus. Counts are for one boundary.", "excess_volume_A3_per_A2": -0.08, "repeat_in_coincidence_cells": 1, "repeat's_area_A2": 86.4, "the_boundary's_plane_is": "no mirror or glide plane", "disturbed_atoms_per_nm2": 50.9, "net_bonds_missing_per_nm2": -1.2, "bonds_cut_in_separation_per_nm2": 16.2, "shortest_distances_A": {"bicrystal": {"Hf–Hf": 3.21, "Hf–O": 1.99, "O–O": 2.41}, "bulk": {"Hf–Hf": 3.31, "Hf–O": 2.04, "O–O": 2.53}}, "roomiest_hole's_radius_A": {"bicrystal": 2.25, "bulk": 2.03}}, "r²SCAN_sites": {"about": "The 12 most disturbed of the boundary's unlike sites, and then the bulk's. The bulk's charges and moments are each element's mean.", "columns": ["element", "height_over_the_boundary_A", "in_each_repeat", "bonds", "shortest_bond_A", "mean_bond_A", "voronoi_volume_A3", "bader_charge_e"], "rows": [["O", -0.68, 1, 4, 2.05, 2.27, 10.8, -1.34], ["O", 0.08, 1, 3, 2.06, 2.15, 12.1, -1.35], ["O", 1.43, 1, 2, 1.99, 2.03, 12.8, -1.31], ["O", 0.01, 1, 3, 2.05, 2.14, 12.3, -1.35], ["O", -1.26, 1, 3, 2.11, 2.17, 12.5, -1.36], ["O", 0.13, 1, 3, 2.07, 2.11, 12.9, -1.35], ["O", -1.53, 1, 3, 1.99, 2.09, 13.6, -1.32], ["O", 1.59, 1, 3, 2.03, 2.09, 13.1, -1.34], ["O", -0.09, 1, 4, 2.1, 2.23, 12.7, -1.38], ["O", -1.68, 1, 3, 2.05, 2.08, 14.2, -1.35], ["O", 0.13, 1, 4, 2.08, 2.19, 11.8, -1.38], ["O", -0.27, 1, 4, 2.08, 2.26, 12.8, -1.38], ["Hf", "bulk", null, 7, 2.04, 2.15, 9.2, 2.73], ["O", "bulk", null, 4, 2.14, 2.2, 12.2, -1.36], ["O", "bulk", null, 3, 2.04, 2.08, 13.2, -1.36]]}, "band_edges_eV": {"about": "The bicrystal's levels are of its sampled k-points alone, which can miss their extremes by tenths of an eV, and a level within about 0.05 eV of an edge can't be told from it. The grains' edges are the perfect crystal's, aligned by the potentials at the atoms in their middles, and where the grains differ, the edge nearer to midgap is taken, and their offset alone narrows the cell's gap. A level beyond its edge, or a gap wider than the crystal's, comes from that sampling or the thin grains, and means only that no level was found in the gap there.", "r²SCAN": {"gap": 4.17, "the_perfect_crystal's_gap": 4.59, "highest_filled_level_over_the_valence_edge": 0.16, "lowest_empty_level_over_the_conduction_edge": -0.17, "upper_grain's_edges_over_the_lower's": 0.09}, "HSE06": {"gap": 5.28, "the_perfect_crystal's_gap": 5.71, "highest_filled_level_over_the_valence_edge": 0.15, "lowest_empty_level_over_the_conduction_edge": -0.19, "upper_grain's_edges_over_the_lower's": 0.09}, "PBEsol": {"gap": 3.69, "the_perfect_crystal's_gap": 3.97, "highest_filled_level_over_the_valence_edge": 0.12, "lowest_empty_level_over_the_conduction_edge": -0.06, "upper_grain's_edges_over_the_lower's": 0.09}}, "r²SCAN_other_forms": [{"repeat_in_coincidence_cells": 1, "boundary_energy_J_m2": 1.251, "excess_volume_A3_per_A2": -0.05}, {"repeat_in_coincidence_cells": 1, "boundary_energy_J_m2": 1.294, "excess_volume_A3_per_A2": 0.12}], "r²SCAN_structure": {"about": "The relaxed bicrystal, in Cartesian Å. One boundary lies at z = 15.93, and the other at about 0.", "cell": [[7.409, 0.0, 0.0], [3.343, 11.668, 0.0], [-3.387, -0.491, 31.86]], "atoms": ["Hf 4.97 2.10 0.01", "O 5.05 4.38 0.14", "Hf 1.57 1.81 0.22", "O 0.11 0.14 0.55", "O 6.87 2.58 0.93", "O 3.19 9.19 1.13", "Hf 3.36 4.98 1.18", "Hf 7.32 4.63 1.29", "O 3.47 2.73 1.32", "O 4.62 6.85 1.39", "O 8.09 8.21 1.54", "O 5.23 0.66 1.72", "Hf 4.66 10.58 1.73", "Hf 8.83 10.20 1.83", "O 1.63 5.60 2.05", "O 1.63 1.00 2.22", "O 6.69 10.66 2.41", "O 6.65 5.94 2.70", "Hf 6.96 1.53 2.81", "Hf 3.60 1.24 2.95", "O 7.82 3.45 3.01", "O 3.02 11.01 3.01", "O 4.12 4.95 3.10", "Hf 8.35 7.10 3.26", "O 4.85 9.04 3.30", "Hf 4.97 6.89 3.38", "O 5.29 2.39 3.58", "O 8.63 9.30 3.76", "O 2.90 7.37 4.06", "O 2.85 2.67 4.22", "Hf 6.59 9.84 4.45", "O 6.68 7.70 4.50", "O 4.05 0.13 4.62", "Hf 3.17 9.54 4.62", "O 0.30 1.56 4.75", "Hf 4.53 3.83 4.80", "Hf 1.12 3.52 4.91", "O 8.46 5.66 4.92", "O 4.88 10.71 5.18", "O 4.85 5.97 5.33", "O 6.49 4.05 5.66", "O 9.81 10.96 5.86", "Hf 2.79 6.48 6.05", "O 2.90 4.36 6.10", "Hf 6.80 6.21 6.18", "O 3.62 8.44 6.26", "O 7.30 9.89 6.36", "Hf 0.76 0.48 6.42", "O 4.66 2.33 6.48", "Hf 4.77 0.19 6.56", "O 8.51 7.37 6.77", "O 1.06 2.64 6.91", "O 2.72 0.70 7.27", "O 6.04 7.65 7.44", "Hf 6.40 3.15 7.61", "O 6.51 1.02 7.70", "Hf 3.01 2.88 7.75", "O 7.23 5.12 7.84", "O 3.52 6.54 7.96", "Hf 7.75 8.79 8.04", "O 4.24 10.65 8.10", "Hf 4.35 8.52 8.19", "O 4.71 4.02 8.36", "O 8.03 10.96 8.53", "O 2.29 9.03 8.88", "O 2.24 4.30 9.02", "Hf 5.98 11.48 9.24", "O 6.09 9.34 9.32", "Hf 2.58 11.19 9.38", "O 3.45 1.78 9.44", "O 7.13 3.22 9.53", "Hf 3.95 5.46 9.61", "O 7.85 7.31 9.70", "Hf 0.55 5.19 9.74", "O 0.94 0.70 9.93", "O 4.26 7.62 10.14", "O 5.90 5.70 10.46", "O 5.87 0.96 10.62", "O 2.29 6.01 10.88", "Hf 2.22 8.15 10.89", "Hf 6.22 7.84 11.00", "O 3.05 10.11 11.05", "Hf 0.17 2.13 11.17", "O 3.36 -0.13 11.18", "O 4.07 3.97 11.30", "Hf 4.16 1.83 11.35", "O 7.91 9.00 11.57", "O 0.44 4.30 11.74", "O 2.12 2.37 12.04", "O 5.46 9.28 12.22", "Hf 5.78 4.78 12.41", "O 5.90 2.63 12.50", "Hf 2.40 4.57 12.54", "O 6.63 6.72 12.70", "O 0.32 0.65 12.78", "O 2.93 8.22 12.79", "Hf 7.15 10.43 12.84", "Hf 3.79 10.14 12.99", "O 4.10 5.73 13.10", "O 4.06 1.00 13.39", "O 1.71 10.67 13.58", "O 1.71 6.07 13.74", "Hf 1.92 1.47 13.96", "Hf 6.09 1.09 14.07", "O 5.52 11.01 14.08", "O 2.67 3.46 14.25", "O 6.13 4.82 14.41", "O 7.28 8.93 14.48", "Hf 3.43 7.03 14.51", "Hf 7.39 6.68 14.61", "O 0.16 2.48 14.67", "O 3.88 9.09 14.87", "O -0.11 -0.14 15.25", "Hf 1.77 9.86 15.58", "O 5.70 7.29 15.66", "Hf 5.78 9.57 15.78", "O 1.69 7.78 15.84", "O 7.51 11.00 15.94", "O 0.54 5.13 16.01", "Hf 6.25 3.69 16.05", "O 3.23 5.68 16.06", "O 2.20 1.58 16.06", "O 5.66 1.57 16.12", "Hf 2.12 3.83 16.19", "O 4.12 3.27 16.83", "Hf 0.30 0.72 17.07", "Hf 3.87 1.03 17.17", "O 0.33 2.90 17.31", "O 2.49 10.48 17.34", "O 3.99 8.08 17.36", "O 5.28 11.17 17.48", "O 6.63 8.93 17.52", "Hf 2.38 6.80 17.62", "O 5.88 4.95 17.68", "Hf 5.64 7.06 17.78", "O 2.13 4.66 18.19", "O 0.40 6.57 18.44", "O 7.72 11.35 18.65", "Hf 4.14 4.07 18.80", "O 3.23 2.08 18.90", "Hf 0.17 4.41 18.94", "O 4.03 6.18 18.95", "O -0.38 0.68 19.01", "Hf 6.07 10.11 19.15", "O 2.16 8.27 19.28", "Hf 2.05 10.40 19.31", "O 5.84 3.19 19.47", "O 5.82 7.99 19.73", "O 4.12 9.90 19.98", "O 0.87 2.97 20.21", "Hf 0.46 7.44 20.40", "O 7.74 9.58 20.43", "Hf 3.85 7.71 20.52", "O -0.38 5.47 20.59", "O 3.42 3.98 20.72", "Hf -0.84 1.78 20.74", "O 2.61 -0.09 20.80", "Hf 2.56 2.05 20.86", "O 2.16 6.53 21.10", "O 2.19 11.31 21.25", "O 4.60 1.53 21.58", "O 4.62 6.30 21.80", "Hf 4.23 10.77 21.97", "O 0.80 1.22 22.02", "Hf 7.63 11.04 22.10", "O 3.40 8.81 22.18", "O 7.14 7.37 22.32", "Hf 2.92 5.11 22.36", "O -0.99 3.25 22.41", "Hf 6.31 5.40 22.50", "O 5.93 9.90 22.69", "O 2.63 2.94 22.86", "O 0.96 4.88 23.19", "O 0.99 9.62 23.36", "Hf 4.68 2.43 23.55", "O 4.58 4.57 23.64", "Hf 0.68 2.71 23.69", "O 3.86 0.47 23.77", "O 3.51 10.71 23.89", "Hf 6.69 8.47 23.97", "O 2.79 6.61 24.02", "Hf 2.68 8.75 24.11", "O -1.03 1.55 24.30", "O 6.40 6.30 24.47", "O 4.74 8.24 24.80", "O 1.43 1.28 24.96", "Hf 1.05 5.77 25.16", "O 0.94 7.92 25.25", "Hf 4.44 6.07 25.30", "O 0.22 3.81 25.34", "O 3.96 2.37 25.48", "Hf -0.27 0.14 25.56", "O 6.57 9.95 25.63", "Hf 3.13 0.41 25.68", "O 2.75 4.88 25.86", "O 2.77 9.65 26.08", "O -2.23 -0.13 26.41", "O 5.21 4.65 26.56", "Hf 4.80 9.13 26.80", "O 1.41 -0.40 26.86", "Hf 0.80 9.40 26.92", "O 3.94 7.19 26.94", "O 0.33 5.71 27.07", "Hf 3.51 3.46 27.13", "O -0.38 1.60 27.23", "Hf -0.50 3.74 27.26", "O 6.50 8.21 27.45", "O 3.24 1.28 27.68", "O 1.55 3.19 27.93", "O 1.52 7.99 28.18", "Hf -2.10 0.78 28.35", "O 5.20 2.91 28.38", "Hf 1.29 1.07 28.50", "O 0.33 10.49 28.65", "O 3.33 5.00 28.70", "Hf -0.21 6.77 28.72", "O 4.13 9.10 28.76", "Hf 3.23 7.11 28.85", "O -0.36 -0.17 29.01", "O -0.44 4.60 29.21", "O 5.23 6.51 29.47", "Hf 1.73 4.12 29.88", "O 1.49 6.23 29.98", "Hf 4.98 4.38 30.04", "O 0.74 2.25 30.14", "O 2.09 0.01 30.18", "O 3.38 3.10 30.29", "O -2.54 0.69 30.32", "O -0.38 8.28 30.35", "Hf 3.49 10.15 30.48", "Hf 7.06 10.45 30.59", "O 3.25 7.90 30.83", "Hf 5.24 7.34 31.47", "O 1.70 9.61 31.53", "O 5.16 9.60 31.59", "O 4.14 5.50 31.60", "Hf 1.11 7.49 31.61", "O -0.58 6.05 31.65", "O -0.15 0.18 31.72", "O -1.73 3.40 31.82"]}, "run_times": ["search for the boundary's low forms, on the learned potential NEP89 (in LAMMPS) and the learned potential PET-MAD, 4 runs: 2,333 to 3,274 s each on 16 vCPUs (AMD EPYC).", "r²SCAN relaxation of the bulk, in our DFT code (12 atoms): 27 s on 16 vCPUs (AMD EPYC).", "r²SCAN relaxation of one form of the boundary, with single points of it and of the perfect crystal, in our DFT code, 5 runs (228 to 240 atoms): 166 to 516 s each on 32 vCPUs (AMD EPYC, AMD EPYC 9755, Intel Xeon).", "r²SCAN single points of the bicrystal and the perfect crystal, in our DFT code (240 atoms): 939 s on 32 vCPUs (Intel Xeon).", "search for the weakest cut, on the learned potential PET-MAD (240 atoms): 350 s on 16 vCPUs (Intel Xeon).", "r²SCAN relaxation and single point of the cleaved cell, in our DFT code (240 atoms): 2,327 s on 32 vCPUs (AMD EPYC 9755).", "HSE06 relaxation of the bulk, in our DFT code (12 atoms): 187 s on 16 vCPUs (AMD EPYC).", "HSE06 single points of the bicrystal and the perfect crystal, in our DFT code (240 atoms): 235 s on one H100.", "HSE06 single point of the cleaved cell, in our DFT code (240 atoms): 227 s on one H100.", "PBEsol relaxation of the bulk, in our DFT code (12 atoms): 27 s on 16 vCPUs (AMD EPYC).", "PBEsol single points of the bicrystal and the perfect crystal, in our DFT code (240 atoms): 20 s on one H100.", "PBEsol single point of the cleaved cell, in our DFT code (240 atoms): 28 s on one H100.", "r²SCAN single points of the bicrystal and the perfect crystal, in our DFT code, 2 runs (228 atoms): 31 to 47 s each on one H100.", "search for the perfect crystal's weakest flat cut, on the learned potential PET-MAD (108 atoms): 272 s on 8 vCPUs (AMD EPYC).", "r²SCAN relaxation and single point of the cleaved cell, in our DFT code (108 atoms): 23 s on one H100."]}